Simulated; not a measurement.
{"formula": "CdMo6S8", "space_group": "R-3", "property": "surface energy and work function", "of": {"face": "(1 0 -1 1)", "termination": "half a plane of Cd, with S at 0.85 Å beneath it as cut"}, "method": {"name": "r²SCAN on a slab", "program": "dft", "known_error": "In our r²SCAN tests, work functions were 0.2 eV too low on average and up to 0.7 (37 faces of 16 crystals), and five elements' mean surface energies within 21% of measurement; compounds' are untested."}, "notes": ["The surface stress is rough: in our test on one face of a metal, it went from 0.8 to 1.9 N/m with the mesh and the thickness.", "The cut leaves half of one plane on each side, and a face that ends in a whole plane can have very different values.", "The cut breaks 4.7 Mo–S (2.51 Å), 2.3 Cd–S (2.45 Å) and 2.3 Mo–Mo (3.26 Å) bonds per nm², besides 7.0 Cd–S (3.21 Å) contacts, for the two new faces together.", "The slab is bare and stoichiometric. A learned potential (PET-OMat) chose its cut and starting positions, from which r²SCAN relaxed it, with its middle held. A reconstruction may have been missed, and no other thickness was tried."], "caution": "Some of these results are doubtful; see the notes after them.", "structure": {"cell": {"a": 9.42, "c": 10.834}, "sites": [["Cd", "3a", 0, 0, 0], ["Mo", "18f", 0.0145, 0.1718, 0.3962], ["S", "6c", 0, 0, 0.2259], ["S", "18f", 0.0169, 0.3833, 0.2535]], "relaxed_in": "r²SCAN", "starting_structure": "a calculated one from the Materials Project", "slab": {"atoms": 60, "thickness_A": 13.0, "surface_cell": {"a": 6.53, "b": 13.06, "gamma": 87.7}}}, "values": {"surface_energy_J_per_m2": 0.48, "work_function_eV": 5.14, "tensile_surface_stress_averaged_over_directions_N_per_m": -1.1, "outer_atoms_move_out_from_slab_middle_A": {"Cd": -1.64}}, "ground_state": {"method": "r²SCAN", "program": "dft", "energy_above_hull_meV_per_atom": 4, "magnetic_order": "none"}, "notes_on_the_results": {"notes": ["Relaxing moves Cd atoms by up to 1.7 Å, so the values are of a face that has rearranged, and may no longer end as it was cut.", "The remaining notes are on the crystal's structure and ground state.", "The ground state's Fermi level lies about 0.4 eV below a gap of about 0.7 eV, with 2 holes between them for every 15 atoms."]}, "run_times": {"this_property": ["The learned potential PET-OMat, first guess at the structure, which DFT may not use (15 atoms): 12 s on 4 vCPUs (AMD EPYC).", "The learned potential PET-OMat, screening and relaxations of candidate slabs, 3 runs (at most 112 atoms): from 76 s (1 face) to 6.4 min (13 faces) on 16 vCPUs (AMD EPYC), summing to 9.3 min.", "r²SCAN relaxation in a fixed cell, 3 runs (cell with vacuum): from 87 s (45 atoms, 24 k-points, 10 steps) to 2.1 min (60 atoms, 18 k-points, 8 steps) on 16 vCPUs (AMD EPYC), summing to 5.1 min.", "r²SCAN single point, 6 runs: from 41 s (15 atoms, 810 k-points) to 1.8 min (60 atoms, 45 k-points, cell with vacuum) on 16 vCPUs (AMD EPYC), summing to 6.8 min.", "Together these used 5.7 vCPU-hours.", "These runs were for 3 cuts of its faces together."]}}